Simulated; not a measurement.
{"formula": "Zn6Ga12Sn", "space_group": "R-3m", "property": "relaxed structure and formation energy", "method": {"name": "r²SCAN", "program": "dft", "known_error": "On alloys and other crystals with few anions or none in our tests, it missed measured formation enthalpies by 0.05 eV per atom and volumes by 1.5% on average. Its competing phases and elements may have used any of our builds. Put on one zero, their energies agreed within 0.13 meV per atom in nine of ten, but about one magnetic run in fifty ended in another state."}, "notes": ["The values with spin–orbit coupling rest on a further run, with no atom moved. All the others leave it out.", "The hull is built from a list of measured and predicted phases of these elements, in the same method. Most of those were relaxed by a learned potential and then loosely by DFT, which in a few left the potential's cell as it was.", "The states at the Fermi level are averaged over about 0.1 eV.", "A label such as Ga1 counts that element's sites, in the structure's order.", "The formation energy is relative to hcp Zn, α-Ga and grey Sn.", "Our list of phases has no other structure of this formula, so none was compared.", "r²SCAN puts grey tin, the reference for Sn, about 0.1 eV per atom too far below white tin, the metal (against the real difference in Mehl et al., arXiv:2010.07168). So a metal's formation energy can be about 0.1 eV too high for each Sn atom, as our fit to measured intermetallics also finds, with a wide scatter. That changes its energy above the hull only where elemental Sn is a competing phase."], "values": {"formation_energy_eV_per_atom": 0.099, "energy_above_hull_meV_per_atom": 99, "cohesive_energy_eV_per_atom": 2.33, "band_gap_eV": 0.0, "states_at_fermi_level_per_eV_per_atom": 0.35, "unenhanced_sommerfeld_coefficient_mJ_per_K2_per_mol_of_atoms": 0.82, "density_g_per_cm3": 6.51, "volume_Å3_per_atom": 18.08, "magnetic_order": "none", "formation_energy_with_spin_orbit_eV_per_atom": 0.1, "band_gap_with_spin_orbit_eV": 0.0, "states_at_fermi_level_with_spin_orbit_per_eV_per_atom": 0.35, "dimensions_of_bonding": 3, "is_polar": false, "nearest_neighbours_Å": {"Ga–Ga": 2.62, "Zn–Ga": 2.64, "Ga–Sn": 2.78}, "neighbours": {"Zn": "8 Ga at 2.64 to 2.85 Å and 2 Zn at 2.79 Å", "Ga1": "5 Ga (2 at 2.62, 2 at 2.81 and 1 at 2.92 Å) and 4 Zn (2 at 2.72 and 2 at 2.85 Å)", "Ga2": "2 Ga at 2.62 Å, 4 Zn (1 at 2.64, 2 at 2.75 and 1 at 2.78 Å) and 1 Sn at 2.78 Å", "Sn": "6 Ga at 2.78 Å [octahedron, angles 78 to 102°]"}, "lowest_mixture_of_other_formulas": [{"formula": "Ga", "share_of_atoms": 0.632}, {"formula": "Zn", "share_of_atoms": 0.316}, {"formula": "Sn", "share_of_atoms": 0.053}], "energy_above_that_mixture_meV_per_atom": 99}, "structure": {"cell": {"a": 12.301, "c": 7.864}, "sites": [["Zn", "18h", 0.1197, 0.8803, 0.0715], ["Ga", "18f", 0.3812, 0, 0], ["Ga", "18h", 0.095, 0.905, 0.7426], ["Sn", "3b", 0, 0, 0.5]], "relaxed_in": "r²SCAN", "before_relaxation": {"source": "a calculated one from the Alexandria database", "space_group": "R-3m", "cell": {"a": 12.054, "c": 8.56}, "sites": [["Zn", "18h", 0.1271, 0.8729, 0.0645], ["Ga", "18f", 0.3841, 0, 0], ["Ga", "18h", 0.0856, 0.9144, 0.7651], ["Sn", "3b", 0, 0, 0.5]]}}, "notes_on_the_results": {"notes": ["DFT reaches this structure both by itself and after a learned potential has taken the relaxation's first steps. No distortion of lower symmetry was looked for, except any that an order of spins or orbitals brings, so the crystal may be unstable against one.", "No lower state came from starting with parallel spins."]}, "run_times": {"relaxation_and_ground_state": ["The learned potential PET-MAD, first guess at the structure, which DFT may not use (19 atoms): 15 s on 4 vCPUs (AMD EPYC).", "r²SCAN single point, 3 runs (19 atoms): from 19 s (5×5×5 k-mesh, light settings) to 22 s (3×3×3 k-mesh, spin-polarised) on 4 vCPUs (Intel Xeon), summing to 62 s.", "r²SCAN single point, 3 runs (19 atoms): from 11 s (5×5×5 k-mesh, spin-polarised, light settings) to 22 s (256 k-points) on 16 vCPUs (Intel Xeon), summing to 50 s.", "r²SCAN relaxation, 4 runs (19 atoms): from 12 s (54 k-points, 10 steps) to 51 s (256 k-points, 8 steps) on 16 vCPUs, summing to 93 s.", "r²SCAN single point with band energies (19 atoms, 175 k-points, bands at 103 k-points): 29 s on 16 vCPUs (Intel Xeon).", "r²SCAN single point with density of states (19 atoms, 4×4×4 k-mesh, 8×8×8 k-mesh for the density of states): 14 s on 16 vCPUs (Intel Xeon).", "r²SCAN+SOC single point with density of states (19 atoms, 4×4×4 k-mesh, 8×8×8 k-mesh for the density of states): 31 s on 16 vCPUs (AMD EPYC).", "Together these used 63 vCPU-minutes."]}}